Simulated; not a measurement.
{"formula": "NaCrF4", "space_group": "P2_1/c", "property": "altermagnetism and spin splitting", "method": {"name": "r²SCAN+U (U = 1 eV on Cr)", "program": "dft", "known_error": "Its classing of a given order agreed with a second analysis for all 137 antiferromagnets in our tests, and r²SCAN overstated the largest splitting by 40% in the one metal that we set against photoemission (Yang et al., arXiv:2405.12575)."}, "notes": ["These values belong to the calculated collinear order, which may well not be the real one, and another order would have others.", "A mean splitting is over a k-mesh with points where symmetry allows no splitting, which in our tests made it typically 5% too low, and can hide most of a small one.", "The remaining notes are on the crystal's structure and ground state.", "In our tests on five chlorides and bromides, the gap in r²SCAN with a U was up to 1.5 eV too narrow. We have tested no fluoride, whose gap may be several eV too narrow.", "r²SCAN+U can choose the wrong magnetic order, or give one to a crystal that really has none."], "caution": "Some of these results are doubtful; see the notes after them.", "values": {"is_altermagnet": true, "largest_spin_moment_within_a_sphere_μB": 2.35, "wave_type": "d", "mean_splitting_in_the_top_1_eV_of_filled_states_eV": 0.006, "mean_splitting_in_the_bottom_1_eV_of_empty_states_eV": 0.007, "largest_splitting_in_those_filled_states_eV": 0.037, "is_clearly_below_other_sorts_of_order": false, "best_other_order_less_best_altermagnet_meV_per_magnetic_atom": 0.0}, "structure": {"cell": {"a": 7.785, "b": 5.287, "c": 7.363, "beta": 100.58}, "sites": [["Na", "4e", 0.1404, 0.219, 0.3863], ["Cr", "4e", 0.3316, 0.7408, 0.2011], ["F", "4e", 0.1269, 0.5491, 0.188], ["F", "4e", 0.1966, 0.0225, 0.1226], ["F", "4e", 0.333, 0.6362, 0.95], ["F", "4e", 0.4547, 0.0685, 0.7964]], "relaxed_in": "r²SCAN+U (U = 1 eV on Cr)", "starting_structure": "a measured one from the Crystallography Open Database"}, "ground_state": {"method": "r²SCAN+U", "program": "dft", "energy_above_hull_meV_per_atom": 0, "magnetic_order": "antiferromagnetic"}, "notes_on_the_results": {"notes": ["In the calculated order, spins are opposed in all of the Cr–Cr pairs at 3.68 Å and in all at 3.70 Å. The real crystal's pattern can be another.", "It is an altermagnet, of d-wave type. No translation or inversion takes one spin's atoms to the other's, but a twofold screw rotation does. So the two spins' bands are split, with a sign that changes across two surfaces through Γ. Of the orders that were searched, the best that isn't an altermagnet lies within 0.5 meV per Cr of it, which is too close to rank. That compares the best order of each sort on the structure and k-points of the search's rougher runs, and so leaves out what each gains by relaxing. The two oppose about the same shares of the near pairs of spins, so a list of orders by those shares may show them as one. An order that alternates from cell to cell is no altermagnet. For each of the 7 distinct ways to double the cell, the one that is most like this order was also run, with no atom moved from this order's own relaxed structure. The lowest of those, which alternates across the (100) planes, lies within 0.5 meV per Cr of it, which is too close to rank. The energy that is given for the best other order counts the lowest of the doubled cells too.", "The splittings leave out spin–orbit coupling, and are between each band and the same band of the other spin at its k-point. The largest splitting found in the top 1 eV of the filled states is 0.037 eV, between −0.35 and −0.31 eV from the valence top, at a point near k = (0.38, 0.25, −0.29). Bands are paired in order of energy, which understates a splitting where they cross. Here k is in the reciprocal axes of the conventional cell.", "The remaining notes are on the crystal's structure and ground state.", "In rougher runs, whose k-points may differ, another magnetic order has nearly the lowest one's energy, and a gap in r²SCAN+U that is about 0.4 eV narrower."]}, "run_times": {"this_property": ["r²SCAN+U single point, 8 runs (spin-polarised): from 17 s (24 atoms, 64 k-points) to 32 s (48 atoms, 32 k-points) on 16 vCPUs (AMD EPYC), summing to 3.5 min."]}}